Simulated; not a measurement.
{"formula": "MoCr2Ir5", "space_group": "Fmm2", "property": "magnetic moments under pressure", "method": {"name": "r²SCAN, from cells of slightly less and more volume with the shape and atoms relaxed, at 0 K", "program": "dft", "known_error": "In our tests of r²SCAN on three strongly magnetic metals, the net moment's fall with pressure was within 12% of the measured one in two of them, but three times too small in YFe₂, and in 29 crystals whose d ln m/d ln V was 1 or more, another meta-GGA found no magnetic order in half, and typically differed by a factor of two in the rest."}, "notes": ["The values leave out spin–orbit coupling.", "The remaining notes are on the crystal's structure and ground state.", "r²SCAN puts the magnetic metals Cr, Fe and Co too low in energy beside many of their compounds, so one that has been made can seem unstable, most of all where that element is among its competing phases.", "r²SCAN can give a metal moments that are too large, or that the real one lacks, and can choose the wrong order."], "structure": {"cell": {"a": 5.458, "b": 8.704, "c": 9.434}, "sites": [["Mo", "4a", 0, 0, 0], ["Cr", "8c", 0, 0.244, 0.3317], ["Ir", "4a", 0, 0, 0.5026], ["Ir", "8b", 0.25, 0.25, 0.0815], ["Ir", "8d", 0.247, 0, 0.7581]], "relaxed_in": "r²SCAN", "starting_structure": "a calculated one from the Alexandria database"}, "values": {"log_moment_slope_with_log_volume": 1.83, "hydrostatic_bulk_modulus_GPa": 293}, "ground_state": {"method": "r²SCAN", "program": "dft", "energy_above_hull_meV_per_atom": 36, "magnetic_order": "antiferromagnetic"}, "notes_on_the_results": {"notes": ["With 2% less and more volume (steps of 0.02 in ln V), and the shape and atoms relaxed, in the same magnetic order, the pressure changes by +6.14 and −5.57 GPa, which is a bulk modulus of 293 GPa. Each 1% of volume changes a by 0.33%, b by 0.34% and c by 0.33%.", "The integral of the spin density's size, which is 0.78 μB per atom, changes by −3.77% when squeezed and by +3.55% when stretched, so d ln m/d ln V is 1.83."]}, "run_times": {"this_property": ["r²SCAN relaxation in a fixed cell, 6 runs (8 atoms, 864 k-points, spin-polarised): from 31 s (2 steps) to 2.5 min (4 steps) on 16 vCPUs, summing to 9.5 min."]}}